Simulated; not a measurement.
{"formula": "Zr3FeN", "space_group": "Cmcm", "property": "magnetic moments under pressure", "method": {"name": "r²SCAN, from cells of slightly less and more volume with the shape and atoms relaxed, at 0 K", "program": "dft", "known_error": "In our tests of r²SCAN on three strongly magnetic metals, the net moment's fall with pressure was within 12% of the measured one in two of them, but three times too small in YFe₂, and in 29 crystals whose d ln m/d ln V was 1 or more, another meta-GGA found no magnetic order in half, and typically differed by a factor of two in the rest."}, "notes": ["The remaining notes are on the crystal's structure and ground state.", "r²SCAN can give a metal moments that are too large, or that the real one lacks, and can choose the wrong order."], "caution": "Some of these results are doubtful; see the notes after them.", "values": {"log_moment_slope_with_log_volume": 2.79, "hydrostatic_bulk_modulus_GPa": 139}, "structure": {"cell": {"a": 3.324, "b": 11.35, "c": 8.693}, "sites": [["Zr", "4c", 0, 0.0616, 0.25], ["Zr", "8f", 0, 0.3678, 0.0606], ["Fe", "4c", 0, 0.7427, 0.25], ["N", "4a", 0, 0, 0]], "relaxed_in": "r²SCAN", "starting_structure": "a calculated one, made by putting other elements into a structure from the Materials Project or the Crystallography Open Database and relaxing it with the learned potential PET-OMat"}, "ground_state": {"method": "r²SCAN", "program": "dft", "energy_above_hull_meV_per_atom": 47, "magnetic_order": "antiferromagnetic"}, "notes_on_the_results": {"notes": ["With 2% less and more volume (steps of 0.02 in ln V), and the shape and atoms relaxed, in the same magnetic order, the pressure changes by +2.92 and −2.66 GPa, which is a bulk modulus of 139 GPa. Each 1% of volume changes a by 0.31%, b by 0.41% and c by 0.28%.", "The integral of the spin density's size, which is 0.62 μB per atom, changes by −5.69% when squeezed and by +5.45% when stretched, so d ln m/d ln V is 2.79.", "Its elastic constants didn't settle whether the structure is mechanically stable, and these results are for it with its symmetry kept."]}, "run_times": {"this_property": ["r²SCAN relaxation in a fixed cell, 6 runs (10 atoms, 600 k-points, spin-polarised): from 39 s (2 steps) to 70 s (4 steps) on 16 vCPUs (AMD EPYC), summing to 5.6 min."]}}